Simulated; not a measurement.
{"formula": "Ta3PtN", "space_group": "Cmcm", "property": "orbital make-up of the electronic states", "method": {"name": "r²SCAN, with Löwdin's projections of the states", "program": "our DFT code", "known_error": "In our tests on 61 crystals, our DFT code and VASP agreed within 0.05 eV on a centre and 1 point on a share nine times in ten, but another choice of orbitals often changes a share by 10 to 60% of itself, and typically moves a centre by 0.1 eV, or by 0.3 for an early metal's d and 0.7 for a metal's p."}, "notes": ["Our DFT code projects the states on free atoms' orbitals, made orthogonal by Löwdin's method, and our own script averages over energy, so counts and shares are approximate.", "A shell's centre is the mean energy of the middle 80% of its filled states, over all its element's atoms, and its marks are the means around their 10% and 90% points. Its count includes its share of the bonds, so a formally empty shell has one too.", "What a shell has below the lowest energy that is counted, as in the 2s bands of N, O and F, is left out, so its count can be short.", "Energies are from the Fermi level, and states are counted down to −12 eV. A shell may have gaps between its marks, so its centre is a mean and needn't be a level. Weight in a distant band can pull a mark far out, and the centre too.", "Densities of states are of both spins, and are converged to about 5%, except beside narrow peaks and in dips. Those at the Fermi level are averaged over about 0.1 eV, so beside a steep edge they take in its tail.", "The rest of the states lies in shells that aren't named, such as most elements' outer s, or in no orbital, as between the atoms. Most metals' empty p shells aren't projected on, so their neighbours' counts and shares take in part of that weight.", "These states are calculated without spin–orbit coupling, which would split Pt 5d and Ta 5d."], "structure": {"cell": {"a": 3.148, "b": 10.832, "c": 8.624}, "sites": [["Ta", "4c", 0, 0.0349, 0.25], ["Ta", "8f", 0, 0.3693, 0.0407], ["Pt", "4c", 0, 0.7492, 0.25], ["N", "4a", 0, 0, 0]], "relaxed_in": "r²SCAN", "starting_structure": "a calculated one from the Alexandria database"}, "values": {"filled_shells": {"Ta 5d": {"electrons_per_atom": 3.8, "centre_eV": -3.12, "lower_mark_eV": -7.0, "upper_mark_eV": -0.5}, "Pt 5d": {"electrons_per_atom": 8.8, "centre_eV": -4.46, "lower_mark_eV": -5.6, "upper_mark_eV": -1.9}, "N 2p": {"electrons_per_atom": 4.1, "centre_eV": -6.82, "lower_mark_eV": -8.2, "upper_mark_eV": -4.0}}, "states_at_the_fermi_level_per_eV_per_atom": 0.55, "mean_states_per_eV_per_atom_in_ranges_from_the_fermi_level": {"−1.5 to 0 eV": 0.58, "−0.3 to 0 eV": 0.6, "0 to 0.3 eV": 0.52, "0 to 1.5 eV": 0.58}, "shares_at_the_fermi_level_percent": {"Ta 5d": 76, "Pt 5d": 13, "N 2p": 2, "the rest": 9}, "states_at_the_fermi_level_per_eV_per_atom_of_its_element": {"Ta 5d": 0.69, "Pt 5d": 0.36, "N 2p": 0.051}}, "ground_state": {"method": "r²SCAN", "program": "our DFT code", "energy_above_hull_meV_per_atom": 57, "magnetic_order": "none"}, "notes_on_the_results": {"notes": ["Within 1.5 eV of the Fermi level the density of states, per eV and atom and averaged over about 0.1 eV, is highest (0.79) at +1.30 eV. Within 1.5 eV of the Fermi level it is lowest (0.39) at +0.80 eV."]}, "run_times": {"this_property": ["Our DFT code, r²SCAN single point with density of states (10 atoms, 576 k-points, 3,872-point k-mesh for the density of states): 43 s on 16 vCPUs (AMD EPYC)."]}}